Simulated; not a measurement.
{"material": "amorphous Zr₉₅La₅ oxide", "family": "amorphous high-κ oxides", "design": {"base": "Zr", "second": "La", "second_percent": 5, "third": null, "third_percent": 0, "fourth": null, "fourth_percent": 0, "nitrogen": 0}, "nominal_atomic_percent": {"La": 1.68, "O": 66.39, "Zr": 31.93}, "method": "One cell of this glass, which learned potentials quenched from the melt and DFT then relaxed. One cell's values scatter about the glass's. Springs kept the hot anions from pairing. So fast a quench leaves more disorder than a real glass has, and the composition may really crystallise or unmix. VASP then calculated the cells in r²SCAN+rVV10 at one k-point, without spin. A cell counts as relaxed if no force is over 0.15 eV/Å. A learned potential proposes how the ions follow a strain or a field, and directions in which it slides are pinned. That can leave one cell's modulus a fifth too high. The moduli are Voigt's averages, an upper bound. Neighbours are counted within 1.32 times the cation's usual distance to its three nearest anions, and their means are over the cations. The mean bond length averages each kind of bond's median. The formation energy is from the elements' crystals and molecules, whose runs had their own cutoff and k-meshes, with no correction. The electrons' responses are plain r²SCAN's. The spectrum is of independent electrons on a finer mesh, with the empty bands raised by HSE06's shift. Tauc's line is fitted where α is 30,000 to 200,000 per cm, and no gap is given where it ends well below the cells' lowest transitions. The index is at 633 nm, from ε∞ in a finite field, with that spectrum's dispersion.", "check_against_measurements": {"summary": "Against measurements on dense films and bulk glasses of oxides and oxynitrides, this method's mean error, and its root-mean-square error in a change, were: density 1% low and 5% (45 cases); Young's modulus 18% low and 21% (29 cases); index 1% high and 3% (34 cases); dielectric constant κ 3% low and 37% (76 cases); Tauc gap 13% low and 23% (31 cases, and 1 with no value). Over amorphous materials of all sorts, they were 1% high and 2% for 50 bond lengths, and 1% high and 13% for 53 coordination numbers. No formation energy or thermal conductivity was compared.", "properties": {"density": {"bar": "met", "least_change_taken_as_resolved": "12%"}, "Young's modulus": {"bar": "missed, with an error in a change of 21% (23% among films), against a bar of 11% and 64% for predicting no change", "least_change_taken_as_resolved": "26%"}, "refractive index": {"bar": "missed, with an error in a change of 4.1% among films, against a bar of 3.5% and 19% for predicting no change", "least_change_taken_as_resolved": "7%"}, "dielectric constant κ": {"bar": "missed, with an error in a change of 37% (45% among films), against a bar of 15% and 90% for predicting no change", "least_change_taken_as_resolved": "57%"}, "Tauc gap": {"bar": "missed, with an error in a change of 23%, against a bar of 9% and 39% for predicting no change", "least_change_taken_as_resolved": "26%"}, "mean bond length": {"bar": "missed, with an error in a change of 2.7% among films, against a bar of 2% and 22% for predicting no change", "least_change_taken_as_resolved": "4%"}, "mean coordination number": {"bar": "missed, with an error in a change of 13% (15% among films), against a bar of 10% and 69% for predicting no change", "least_change_taken_as_resolved": "17%"}}}, "known_limit": "In the comparison with measurements, five of nine films with much La or Zr had a calculated κ of 1.6 to 1.8 times the measured one, though two of LaLuO₃ had a third too little. So a rise in κ that comes from adding either may not be real.", "atoms_in_the_cell": {"La": 2, "O": 67, "Zr": 32}, "density_g_per_cm3": 5.573, "youngs_modulus_gpa": 153.234, "mean_coordination": 6.706, "mean_bond_length_angstrom": 2.163, "formation_energy_ev_per_atom": -3.655, "static_dielectric_constant": 23.671, "refractive_index": 2.196, "tauc_gap_ev": 4.96, "bulk_modulus_gpa": 145.234, "shear_modulus_gpa": 57.861, "electronic_dielectric_constant": 4.654, "hse06_gap_between_levels_at_gamma_ev": 5.025, "failures": [], "structure_from_the_learned_potential": {"cubic_cell_side_angstrom": 10.905, "positions_angstrom": {"La": [[2.539, 2.325, 1.118], [5.44, 7.785, 9.488]], "O": [[10.836, 2.24, 0.372], [8.976, 0.763, 8.878], [0.263, 8.927, 10.105], [8.308, 1.681, 6.489], [3.047, 2.914, 3.618], [1.628, 6.655, 2.365], [9.389, 10.887, 0.571], [4.921, 0.15, 4.15], [1.768, 0.164, 0.219], [2.225, 0.166, 4.913], [9.265, 8.196, 0.317], [10.439, 3.47, 6.19], [7.884, 8.909, 9.302], [0.501, 1.798, 8.49], [3.07, 10.221, 7.467], [9.296, 9.073, 7.226], [9.755, 9.39, 4.231], [7.163, 10.488, 2.433], [2.355, 5.134, 7.157], [1.01, 4.274, 1.538], [0.706, 10.231, 8.331], [3.294, 5.741, 4.595], [3.699, 8.38, 2.69], [3.555, 1.828, 9.378], [7.726, 4.11, 7.049], [8.002, 1.841, 3.678], [3.835, 8.034, 5.632], [0.402, 6.248, 10.823], [5.504, 2.673, 4.694], [9.976, 6.864, 2.349], [7.559, 1.934, 1.206], [5.431, 3.101, 2.126], [10.796, 4.354, 8.53], [4.198, 5.782, 10.346], [3.489, 7.371, 8.183], [5.754, 5.197, 5.343], [8.95, 6.059, 9.853], [8.326, 7.329, 4.951], [2.007, 4.07, 10.12], [5.386, 8.859, 0.77], [5.814, 9.658, 7.739], [2.383, 7.913, 0.088], [1.105, 8.665, 5.081], [9.918, 3.612, 3.561], [6.496, 0.036, 10.287], [7.183, 10.15, 5.672], [1.313, 9.433, 2.309], [5.784, 5.664, 2.617], [2.488, 2.283, 6.655], [0.341, 6.119, 4.923], [5.96, 3.378, 10.223], [6.564, 6.404, 0.352], [6.431, 1.504, 8.25], [7.609, 8.062, 2.13], [10.716, 0.553, 5.735], [4.159, 0.592, 1.616], [5.921, 8.41, 4.229], [0.598, 7.425, 7.767], [3.794, 9.707, 9.834], [6.046, 6.777, 7.388], [8.879, 3.218, 9.757], [10.594, 1.155, 3.132], [9.378, 6.387, 7.084], [4.678, 3.937, 7.487], [9.256, 4.465, 1.265], [4.819, 0.942, 6.576], [3.596, 4.684, 1.678]], "Zr": [[9.392, 2.32, 1.894], [4.136, 6.169, 6.571], [9.667, 7.767, 9.053], [0.031, 0.329, 10.096], [0.375, 5.331, 6.887], [0.577, 10.42, 3.92], [2.096, 8.712, 8.815], [3.397, 9.786, 1.007], [0.396, 8.041, 1.081], [7.778, 9.193, 3.951], [10.161, 7.949, 5.773], [7.739, 9.748, 0.544], [8.492, 6.398, 0.889], [5.432, 4.701, 0.645], [5.092, 9.73, 5.732], [4.609, 4.348, 3.675], [4.635, 0.296, 8.643], [6.164, 1.372, 2.862], [9.597, 2.065, 4.912], [7.433, 5.973, 6.279], [1.404, 0.556, 6.978], [9.568, 2.657, 7.94], [5.612, 7.647, 2.369], [2.419, 5.773, 0.446], [6.214, 2.818, 6.678], [7.296, 1.953, 10.11], [10.643, 4.273, 10.539], [0.032, 5.26, 2.977], [2.468, 7.541, 4.068], [3.618, 1.582, 4.967], [7.807, 10.409, 7.707], [2.907, 3.41, 8.327]]}}, "structure_relaxed_by_dft": {"cubic_cell_side_angstrom": 10.835, "positions_angstrom": {"La": [[2.517, 2.215, 1.032], [5.399, 7.782, 9.344]], "O": [[0.021, 2.205, 0.489], [8.892, 0.715, 8.763], [0.182, 8.858, 10.068], [8.197, 1.614, 6.418], [3.069, 3.14, 3.669], [1.551, 6.665, 2.363], [9.001, 0.243, 0.479], [4.776, 0.219, 4.124], [1.734, 0.13, 0.223], [2.148, 0.402, 4.859], [9.11, 8.108, 0.401], [10.439, 3.376, 6.159], [7.777, 8.795, 9.244], [0.417, 1.8, 8.518], [3.072, 10.214, 7.353], [9.253, 9.008, 7.213], [9.655, 9.303, 4.194], [7.049, 10.443, 2.411], [2.383, 5.087, 7.174], [1.302, 4.293, 1.617], [0.755, 10.213, 8.331], [3.341, 5.732, 4.559], [3.631, 8.372, 2.707], [3.64, 1.898, 9.481], [7.763, 4.038, 6.986], [7.909, 1.829, 3.61], [3.761, 8.011, 5.623], [0.439, 6.206, 10.774], [5.531, 2.702, 4.545], [9.858, 6.767, 2.387], [7.278, 2.172, 1.239], [4.943, 3.116, 1.868], [10.57, 4.395, 8.475], [4.046, 5.122, 10.057], [3.47, 7.298, 8.137], [5.797, 5.282, 5.15], [8.879, 5.922, 9.972], [8.288, 7.255, 4.916], [1.853, 4.012, 10.065], [5.329, 8.754, 0.808], [5.737, 9.607, 7.666], [2.422, 7.803, 0.046], [1.117, 8.67, 5.1], [9.977, 3.49, 3.554], [6.308, 10.795, 10.245], [7.078, 10.054, 5.582], [1.259, 9.377, 2.269], [6.5, 5.343, 2.394], [2.577, 2.329, 6.826], [0.384, 6.09, 4.9], [6.232, 3.4, 9.913], [6.4, 6.418, 0.169], [6.428, 1.42, 8.214], [7.441, 7.947, 2.118], [10.606, 0.504, 5.748], [4.159, 0.537, 1.611], [5.795, 8.278, 4.131], [0.603, 7.364, 7.748], [3.733, 9.659, 9.759], [6.034, 6.731, 7.316], [8.932, 3.043, 9.827], [10.411, 1.044, 3.089], [9.333, 6.343, 7.065], [4.81, 4.003, 7.308], [9.337, 4.4, 1.365], [4.853, 1.013, 6.509], [4.064, 5.704, 1.839]], "Zr": [[9.221, 2.261, 1.864], [4.151, 6.126, 6.5], [9.541, 7.632, 9.073], [10.795, 0.373, 10.047], [0.408, 5.246, 6.846], [0.558, 10.35, 3.913], [2.044, 8.637, 8.756], [3.333, 9.673, 1.02], [0.304, 7.932, 1.117], [7.655, 9.042, 3.895], [10.109, 7.913, 5.763], [7.53, 9.579, 0.569], [8.276, 6.232, 1.088], [5.566, 4.543, 0.472], [4.972, 9.706, 5.648], [4.716, 4.452, 3.55], [4.589, 0.316, 8.597], [5.98, 1.374, 2.769], [9.509, 1.986, 4.848], [7.429, 5.909, 6.224], [1.386, 0.657, 6.974], [9.457, 2.671, 7.882], [5.443, 7.374, 2.274], [2.439, 5.736, 0.476], [6.263, 2.693, 6.595], [7.342, 1.749, 10.074], [10.582, 4.226, 10.48], [0.077, 5.167, 2.978], [2.424, 7.493, 4.059], [3.561, 1.781, 5.019], [7.736, 10.305, 7.574], [3.172, 3.598, 8.489]]}}, "run_times": ["melt and quench on the learned potential PET-MAD-S 1.6 (with VASP's single points, to correct its pressure), 6 runs (99 to 101 atoms): 3,101 to 14,893 s each on 4 vCPUs (AMD EPYC, Intel Xeon).", "r²SCAN+rVV10 relaxation in VASP, 6 runs (99 to 101 atoms): 346 to 1,426 s each on 16 vCPUs (AMD EPYC).", "r²SCAN response to a field in VASP, 4 runs (101 atoms): 1,678 to 3,259 s each on 16 vCPUs (AMD EPYC, Intel Xeon).", "r²SCAN+rVV10 force constants in VASP, 4 runs (101 atoms): 315 to 711 s each on 16 vCPUs (AMD EPYC, Intel Xeon).", "r²SCAN+rVV10 elastic constants in VASP, 6 runs (99 to 101 atoms): 519 to 1,514 s each on 16 vCPUs (AMD EPYC).", "HSE06 levels in VASP, 4 runs (101 atoms): 254 to 460 s each on 16 vCPUs (AMD EPYC, Intel Xeon).", "r²SCAN optical spectrum in VASP, 4 runs (101 atoms): 938 to 1,289 s each on 16 vCPUs (AMD EPYC, Intel Xeon)."]}